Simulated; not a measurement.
{"formula": "HfAl2", "space_group": "P6_3/mmc", "property": "surface energy and work function", "of": {"face": "(0 0 0 1)", "terminations": ["Hf, with Al at 0.56 Å beneath it as cut", "3 Al, with Hf at 1.61 Å beneath it as cut"]}, "method": {"name": "r²SCAN on a slab", "program": "dft", "known_error": "In our r²SCAN tests, work functions were 0.2 eV too low on average and up to 0.7 (37 faces of 16 crystals), and five elements' mean surface energies within 21% of measurement; compounds' are untested."}, "notes": ["The surface stress is rough: in our test on one face of a metal, it went from 0.8 to 1.9 N/m with the mesh and the thickness.", "The cut breaks 38.0 Hf–Al (3.07 to 3.09 Å), 12.7 Al–Al (2.66 Å) and 4.2 Hf–Hf (3.21 Å) bonds per nm², for the two new faces together.", "The slab's two sides differ, so its energy and stress are their means, and any pair of numbers is in the order of the terminations.", "The slab is bare and stoichiometric. A learned potential (PET-OMat) chose its cut and starting positions, from which r²SCAN relaxed it, with its middle held. A reconstruction may have been missed, and no other thickness was tried.", "The values leave out spin–orbit coupling."], "caution": "The crystal's structure or ground state is in some doubt; see the notes after the results.", "values": {"mean_surface_energy_J_per_m2": 1.7, "work_function_eV": [3.6, 4.25], "mean_tensile_surface_stress_averaged_over_directions_N_per_m": 1.7, "outer_atoms_move_out_from_slab_middle_A": [{"Hf": -0.17}, {"Al": -0.06}]}, "structure": {"cell": {"a": 5.232, "c": 8.645}, "sites": [["Hf", "4f", "1/3", "2/3", 0.0643], ["Al", "2a", 0, 0, 0], ["Al", "6h", 0.8292, 0.6584, 0.25]], "relaxed_in": "r²SCAN", "starting_structure": "a calculated one from the Materials Project", "slab": {"atoms": 24, "thickness_A": 17.3, "surface_cell": {"a": 5.23, "b": 5.23, "gamma": 120.0}}}, "ground_state": {"method": "r²SCAN", "program": "dft", "energy_above_hull_meV_per_atom": 0, "magnetic_order": "none"}, "notes_on_the_results": {"notes": ["The remaining notes are on the crystal's structure and ground state.", "Learned potentials relaxed some other structures of this formula and put them higher, and DFT didn't calculate them, so one may still be lower."]}, "run_times": {"this_property": ["The learned potential PET-OMat, first guess at the structure, which DFT may not use (12 atoms): 8 s on 4 vCPUs (Intel Xeon).", "The learned potential PET-OMat, screening and relaxations of candidate slabs, 3 runs (at most 112 atoms): from 62 s (1 face) to 3.2 min (12 faces) on 16 vCPUs, summing to 5.5 min.", "r²SCAN relaxation in a fixed cell (24 atoms, 49 k-points, cell with vacuum, 5 steps): 56 s on 4 vCPUs (Intel Xeon 6975P-C).", "r²SCAN relaxation in a fixed cell (36 atoms, 35 k-points, cell with vacuum, 4 steps): 4 s on one H100 GPU.", "r²SCAN relaxation in a fixed cell, 4 runs (cell with vacuum): from 71 s to 3.5 min (both of those: 72 atoms, 16 k-points, 5 steps) on 16 vCPUs, summing to 8.1 min.", "r²SCAN single point, 5 runs: from 15 s (12 atoms, 968 k-points) to 8.4 min (24 atoms, 612 k-points) on 4 vCPUs, summing to 14 min.", "r²SCAN single point, 5 runs: from 62 s (12 atoms, 1,122 k-points) to 5.3 min (72 atoms, 36 k-points, cell with vacuum) on 16 vCPUs (Intel Xeon), summing to 14 min.", "Together these used 8.5 vCPU-hours and 4 s of an H100.", "These runs were for 6 cuts of its faces together."]}}